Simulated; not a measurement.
{"formula": "Ba2Cr3As2O2", "space_group": "I4/mmm", "property": "shifts of the vibrations at Γ with pressure", "method": {"name": "harmonic modes at Γ, from force constants by displacements in r²SCAN, in cells with 2% less and more volume, with the shape and atoms relaxed, in the same magnetic order", "program": "The DFT code, with our own scripts for the modes and their slopes", "known_error": "In our only test on a metal, Sb, the slope was nearly twice the measured one, while in 14 insulators without moments, half of 62 measured slopes, all under 10 cm⁻¹ per GPa, were met within 0.4."}, "notes": ["A Grüneisen parameter is −d ln ν/d ln V, and a slope is that times the frequency over the bulk modulus, both at zero pressure and 0 K.", "In our tests, two codes' Grüneisen parameters differed by up to 0.15 for lines above 170 cm⁻¹, and mostly by up to 0.4 for those from 90 to 150, and none under 90 was compared. For a line near 90 cm⁻¹ that pressure softens fast, they were −5.9 and −4.4.", "In our tests on 20 non-magnetic metals in r²SCAN, 1.5 times the k-points along each axis changed the highest line's Grüneisen parameter by 3% or less in 18, and by 10 and 14% in the other two.", "The magnetic order lowers the symmetry, and so splits some lines. Their means are given.", "The k-points can move a metal's low modes far: in our tests a denser mesh raised one by half in one metal, and made a large imaginary one real in another.", "The remaining notes are on the crystal's structure and ground state.", "r²SCAN can give a metal moments that are too large, or that the real one lacks, and can choose the wrong order.", "r²SCAN's large moments on Cr made several metals' volumes over 5% too large in our tests.", "r²SCAN puts the magnetic metals Cr, Fe and Co too low in energy beside many of their compounds, so this crystal's energy above the hull may be too high."], "caution": "Some of these results are doubtful; see the notes after them.", "structure": {"cell": {"a": 4.089, "c": 20.642}, "sites": [["Ba", "4e", 0, 0, 0.4109], ["Cr", "2a", 0, 0, 0], ["Cr", "4d", 0, 0.5, 0.25], ["As", "4e", 0, 0, 0.1768], ["O", "4c", 0, 0.5, 0]], "relaxed_in": "r²SCAN", "starting_structure": "a calculated one from the Open Quantum Materials Database"}, "values": {"highest_mode_slope_cm-1_per_GPa": 9.6, "highest_mode_gruneisen_parameter": 1.55, "least_gruneisen_parameter_of_modes_from_50_cm-1": 0.4, "modes": [{"frequency_cm-1": 82, "symmetry": "Eu", "allowed_in": "infrared", "gruneisen_parameter": 2.9, "slope_cm-1_per_GPa": 3.4, "kinetic_energy_and_motion": "Cr 38%, As 29%, Ba 28%"}, {"frequency_cm-1": 84, "symmetry": "A2u", "allowed_in": "infrared", "gruneisen_parameter": 1.2, "slope_cm-1_per_GPa": 1.4, "kinetic_energy_and_motion": "Cr 49%, As 32%, Ba 18%"}, {"frequency_cm-1": 85, "symmetry": "Eg", "allowed_in": "Raman", "gruneisen_parameter": 1.5, "slope_cm-1_per_GPa": 1.8, "kinetic_energy_and_motion": "Ba 83%"}, {"frequency_cm-1": 123, "symmetry": "Eg", "allowed_in": "Raman", "gruneisen_parameter": 1.4, "slope_cm-1_per_GPa": 2.5, "kinetic_energy_and_motion": "As 56%, Cr 27%, Ba 17%"}, {"frequency_cm-1": 137, "symmetry": "A2u", "allowed_in": "infrared", "gruneisen_parameter": 0.4, "slope_cm-1_per_GPa": 0.8, "kinetic_energy_and_motion": "Cr 60%, Ba 35%"}, {"frequency_cm-1": 139, "symmetry": "A1g", "allowed_in": "Raman", "gruneisen_parameter": 1.2, "slope_cm-1_per_GPa": 2.4, "kinetic_energy_and_motion": "Ba 79%, As 21%"}, {"frequency_cm-1": 162, "symmetry": "Eu", "allowed_in": "infrared", "gruneisen_parameter": 1.3, "slope_cm-1_per_GPa": 3.0, "kinetic_energy_and_motion": "Cr 52%, Ba 27%, O 21%"}, {"frequency_cm-1": 176, "symmetry": "A1g", "allowed_in": "Raman", "gruneisen_parameter": 0.9, "slope_cm-1_per_GPa": 2.3, "kinetic_energy_and_motion": "As 79%, Ba 21%"}, {"frequency_cm-1": 209, "symmetry": "B2u", "allowed_in": "neither Raman nor infrared", "gruneisen_parameter": 1.57, "slope_cm-1_per_GPa": 4.7, "kinetic_energy_and_motion": "O 100%"}, {"frequency_cm-1": 217, "symmetry": "B1g", "allowed_in": "Raman", "gruneisen_parameter": 1.38, "slope_cm-1_per_GPa": 4.3, "kinetic_energy_and_motion": "Cr 100%"}, {"frequency_cm-1": 227, "symmetry": "Eu", "allowed_in": "infrared", "gruneisen_parameter": 1.44, "slope_cm-1_per_GPa": 4.6, "kinetic_energy_and_motion": "Cr 53%, As 47%"}, {"frequency_cm-1": 246, "symmetry": "Eg", "allowed_in": "Raman", "gruneisen_parameter": 1.24, "slope_cm-1_per_GPa": 4.3, "kinetic_energy_and_motion": "Cr 69%, As 31%"}, {"frequency_cm-1": 256, "symmetry": "A2u", "allowed_in": "infrared", "gruneisen_parameter": 1.17, "slope_cm-1_per_GPa": 4.2, "kinetic_energy_and_motion": "Cr 61%, As 38%"}, {"frequency_cm-1": 298, "symmetry": "A2u", "allowed_in": "infrared", "gruneisen_parameter": 0.88, "slope_cm-1_per_GPa": 3.7, "kinetic_energy_and_motion": "O 90%"}, {"frequency_cm-1": 315, "symmetry": "Eu", "allowed_in": "infrared", "gruneisen_parameter": 1.2, "slope_cm-1_per_GPa": 5.4, "kinetic_energy_and_motion": "O 78%, Cr 22%"}, {"frequency_cm-1": 436, "symmetry": "Eu", "allowed_in": "infrared", "gruneisen_parameter": 1.55, "slope_cm-1_per_GPa": 9.6, "kinetic_energy_and_motion": "O 90%; stretches Cr–O"}], "bulk_modulus_GPa": 71, "percent_change_of_axes_for_1_percent_of_volume": {"a": 0.21, "c": 0.58}}, "ground_state": {"method": "r²SCAN", "program": "dft", "energy_above_hull_meV_per_atom": 17, "magnetic_order": "antiferromagnetic"}, "notes_on_the_results": {"notes": ["If it's really a metal, free electrons largely hide the infrared lines.", "A separate calculation of its harmonic spectrum, by frozen waves, found no imaginary mode at its own wavevectors."]}, "run_times": {"this_property": ["r²SCAN relaxation in a fixed cell, 8 runs (18 atoms, 280 k-points, spin-polarised): from 30 s (2 steps) to 46 s (4 steps) on 16 vCPUs (AMD EPYC), summing to 5.2 min.", "r²SCAN finite-difference Γ-point phonons with their ground state, 3 runs (18 atoms, 280 k-points, spin-polarised): 54 to 71 min each on 16 vCPUs (AMD EPYC), summing to 3.0 h.", "Together these used 50 vCPU-hours."]}}